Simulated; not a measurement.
{"formula": "YF3", "space_group": "P6_3/m", "property": "effective masses", "method": {"name": "r²SCAN without spin–orbit coupling or phonons, as the bare bands' conductivity masses, averaged over each edge's carriers at 300 K", "program": "The DFT code and BoltzTraP2 26.3.1", "known_error": "We have no test on bands as narrow as its holes', whose masses depend strongly on the functional, and whose real carriers often hop as small polarons, while in our tests the electrons' masses of 12 semiconductors were 8% off HSE06's."}, "notes": ["A carrier's mass is the harmonic mean over directions.", "The distance to the next band is the least at one k-point, among the states within 0.1 eV of the edge.", "The remaining notes are on the crystal's structure and ground state.", "The gap of a halide in r²SCAN is typically 25 to 35% too narrow, by our tests."], "structure": {"cell": {"a": 5.872, "c": 3.576}, "sites": [["Y", "2c", "1/3", "2/3", 0.25], ["F", "6h", 0.4053, 0.0855, 0.25]], "relaxed_in": "r²SCAN", "starting_structure": "a calculated one from the Open Quantum Materials Database"}, "values": {"electron_mass_mₑ": 2.1, "electron_masses_by_direction_mₑ": {"in the ab plane": 2.0, "along c": 2.2}, "electron_density_of_states_mass_mₑ": 2.0, "effective_density_of_conduction_states_at_300_K_per_cm3": 7e+19, "conduction_bottom_at": "Γ", "distance_to_the_next_conduction_band_eV": 0.16, "hole_mass_mₑ": 3.8, "hole_masses_by_direction_mₑ": {"in the ab plane": 3.7, "along c": 4.1}, "hole_density_of_states_mass_mₑ": 7.1, "effective_density_of_valence_states_at_300_K_per_cm3": 4.8e+20, "valence_top_at": "M", "distance_to_the_next_valence_band_eV": 0.07}, "ground_state": {"method": "r²SCAN", "program": "dft", "energy_above_hull_meV_per_atom": 18, "magnetic_order": "none"}, "notes_on_the_results": {"notes": ["The remaining notes are on the crystal's structure and ground state.", "The crystal lies 18 meV per atom above another structure of this formula, a measured one (COD 4124705) in space group Pnma."]}, "run_times": {"this_property": ["r²SCAN single point with band energies, 2 runs (8 atoms, 112 k-points): 5 s (bands at 41 k-points) and 7 s (bands at 63 k-points) on 4 vCPUs (AMD EPYC).", "r²SCAN single point with band energies, 3 runs (8 atoms, 112 k-points): from 3 s (bands at 286 k-points) to 6 s (bands at 320 k-points) on 16 vCPUs (AMD EPYC), summing to 14 s.", "BoltzTraP2, band interpolation and Boltzmann transport (8 atoms, 10 bands, 350 irreducible k-points): 10 s on 4 vCPUs (Intel Xeon).", "Together these used 5.2 vCPU-minutes."]}}